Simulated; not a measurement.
{"formula": "Cu2FeF6", "space_group": "P2_1/c", "property": "orbital make-up of the electronic states", "method": {"name": "r²SCAN+U (U = 3 eV on Cu and 2.5 eV on Fe), with Löwdin's projections of the states", "program": "our DFT code", "known_error": "In our tests on eleven compounds of Cr to Ni, VASP's U, which acts on other orbitals than our DFT code's, gave the d states 1 to 9 points more of the valence edge, in one made the lowest empty state another band's, and moved the d states' centre up by up to 0.4 eV and the anion's p down by up to 0.6 in the five where those were compared, while another choice of orbitals often changes a share by 10 to 60% of itself."}, "notes": ["Our DFT code projects the states on free atoms' orbitals, made orthogonal by Löwdin's method, and our own script averages over energy, so counts and shares are approximate.", "A shell's centre is the mean energy of the middle 80% of its filled states, over all its element's atoms, and its marks are the means around their 10% and 90% points. Its count includes its share of the bonds, so a formally empty shell has one too.", "What a shell has below the lowest energy that is counted, as in the 2s bands of N, O and F, is left out, so its count can be short.", "Energies are from the valence-band top, and states are counted down to −12 eV. A shell may have gaps between its marks, so its centre is a mean and needn't be a level. Weight in a distant band can pull a mark far out, and the centre too.", "The U lowers the filled states of the shell that it acts on and raises the empty ones, so these figures depend on its size.", "The shares of the highest filled and the lowest empty state are means over any states that are degenerate with them. Those within 0.3 eV can differ, since a flatter band nearby can outweigh that state.", "The rest of the states lies in shells that aren't named, such as most elements' outer s, or in no orbital, as between the atoms. Most metals' empty p shells aren't projected on, so their neighbours' counts and shares take in part of that weight.", "The remaining notes are on the crystal's structure and ground state.", "In our tests on five chlorides and bromides, the gap in r²SCAN with a U was up to 1.5 eV too narrow. We have tested no fluoride, whose gap may be several eV too narrow.", "r²SCAN+U can choose the wrong magnetic order, or give one to a crystal that really has none.", "Where Cu is beyond divalent, the gap and the moments can be false: r²SCAN with a U gave both to LaCuO₃, whose films are paramagnetic metals (Wang et al., arXiv:2504.07369, 2025).", "With a U, an order of the d orbitals can distort a crystal far more than it really does."], "caution": "The crystal's structure or ground state is in some doubt; see the notes after the results.", "values": {"filled_shells": {"Cu 3d": {"electrons_per_atom": 9.1, "centre_eV": -4.76, "lower_mark_eV": -7.3, "upper_mark_eV": -3.0}, "Fe 3d": {"electrons_per_atom": 6.1, "centre_eV": -3.52, "lower_mark_eV": -6.8, "upper_mark_eV": -0.4}, "F 2p": {"electrons_per_atom": 5.7, "centre_eV": -5.29, "lower_mark_eV": -7.3, "upper_mark_eV": -3.2}}, "shares_within_0.3_eV_of_the_valence_band_top_percent": {"Fe 3d": 89, "Cu 3d": 7, "F 2p": 4, "the rest": 1}, "shares_within_0.3_eV_of_the_conduction_band_bottom_percent": {"Cu 3d": 77, "F 2p": 17, "Fe 3d": 3, "the rest": 3}, "shares_of_the_highest_filled_state_percent": {"Fe 3d": 93, "F 2p": 5, "the rest": 1}, "shares_of_the_lowest_empty_state_percent": {"Cu 3d": 80, "F 2p": 15, "Fe 3d": 2, "the rest": 3}}, "structure": {"cell": {"a": 4.548, "b": 5.715, "c": 9.61, "beta": 118.23}, "sites": [["Cu", "4e", 0.1731, 0.0002, 0.6782], ["Fe", "2a", 0, 0, 0], ["F", "4e", 0.0801, 0.1539, 0.8264], ["F", "4e", 0.1975, 0.6585, 0.004], ["F", "4e", 0.4217, 0.1383, 0.1653]], "relaxed_in": "r²SCAN+U (U = 3 eV on Cu and 2.5 eV on Fe)", "starting_structure": "a calculated one from the Alexandria database"}, "ground_state": {"method": "r²SCAN+U", "program": "our DFT code", "energy_above_hull_meV_per_atom": 54, "magnetic_order": "antiferromagnetic"}, "notes_on_the_results": {"notes": ["The remaining notes are on the crystal's structure and ground state.", "The crystal's relaxation began in space group Pnnm with 18 atoms in the primitive cell, and didn't keep that symmetry.", "The lowest calculated mixture of competing phases rests on the fitted energy of Cu, with which that metal's compounds are usually off by 0.1 eV for each of its atoms, and seldom by over 0.3. Alloys and other metal-rich compounds of Cu are left out in r²SCAN+U, and one of them might lower the mixture.", "The electrons with a U may settle in several states, and this is the lowest that a search found in this cell."]}, "run_times": {"this_property": ["Our DFT code, r²SCAN+U single point with density of states (36 atoms, 80 k-points, 490-point k-mesh for the density of states, spin-polarised): 2.8 min on 16 vCPUs (AMD EPYC)."]}}